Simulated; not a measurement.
{"material": "Fd-3m YNi₂(100) on Pm-3n Cr₃Si(100)", "family": "joints between two conductors", "design": {"substrate": "Cr3Si", "film": "YNi2", "fit": 1}, "method": "One abrupt interface between two stoichiometric slabs in vacuum, at 0 K, with the film strained to the substrate. Indices are on the axes of each space group's standard setting. Each crystal was relaxed beforehand in r²SCAN+rVV10 in VASP. The learned potential PET-MAD ranked its faces and endings, and with D3 chose the arrangement, and but for magnetic metals and some other magnets set the film's thinning and inner displacements and each slab's far face, which DFT holds as they are. r²SCAN+rVV10 in our DFT code (PAW, 480 eV, dipole correction) relaxed up to 6 Å on each side of the interface, and the same atoms of each slab alone, for up to three pairs of endings. The values are those of the pair with the highest work of separation less the cost of its two cuts, which is the potential's less what the bare slabs gain in DFT.", "check_against_measurements": {"summary": "The works were compared with published values for 30 pairs. The 6 pairs of solid elements, whose values rest on estimated surface energies, were 0.27 J/m² off (root mean square), but the 24 of a metal on a carbide, nitride or boride, mostly measured as liquid drops and then raised by 28% (the median by which the solid metals' calculated surface energies exceed their liquids' measured surface tensions), were 1.3 J/m² too high on average, and their differences hardly beat predicting none (1.15 against 1.26 J/m²). The work functions of 41 faces, nearly all of elements, were 0.31 eV off, and 0.11 eV too low on average. Works between other compounds, and the distance, are unchecked. About a fifth of the library was added after this comparison: most of its magnets, ordered alloys and semimetals, every crystal of over 24 atoms, and those with Pr, Nd or a noble gas.", "properties": {"work of separation": {"bar": "missed, with an error in a change of 1.18 J/m², against a bar of 0.45 and 1.44 for predicting no change", "least_change_taken_as_resolved": "1.45 J/m²"}, "contact potential": {"bar": "missed, with an error in a change of 0.41 eV, against a bar of 0.30 and 0.82 for predicting no change", "least_change_taken_as_resolved": "0.45 eV"}}}, "warnings": ["Nothing tests how far the two crystals would react in time, or whether this interface could be grown. Other faces, endings or oxygen contents can give very different values."], "caution": "Some of these results are doubtful; see the notes after them.", "substrate": {"formula": "Cr3Si", "space_group": "Pm-3n", "lattice_lengths_A": [4.466, 4.466, 4.466], "face": "(100)", "cells_in_the_ending": 1, "outer_planes_before_relaxing": "Cr, Cr₂Si at 1.1 Å, Cr at 2.2 Å", "on_the_relaxed_bare_face": "each element's outermost atom lies at a depth of 0.0 Å for Cr and 0.8 Å for Si", "bare_work_function_eV": 4.12}, "film": {"formula": "YNi2", "space_group": "Fd-3m", "lattice_lengths_A": [7.101, 7.101, 7.101], "face": "(100)", "cells_in_the_ending": 1, "outer_planes_before_relaxing": "Ni₂, Y at 0.9 Å, Ni₂ at 1.8 Å, Y at 2.7 Å", "on_the_relaxed_bare_face": "each element's outermost atom lies at a depth of 0.0 Å for Ni and 0.3 Å for Y", "note": "The lattice lengths are the unstrained crystal's, and the bare levels the strained film's.", "bare_work_function_eV": 3.99}, "fit": "4 cells of YNi₂(100) on 5 of Cr₃Si(100), with [01-1] along [012], in 99.7 Å² and 204 atoms; the film is strained by −0.6% and −0.6% in the plane and +0.7% along its normal", "values": {"work_of_separation_J_per_m2": 3.95, "shortest_distance_across_A": 2.2, "contact_potential_eV": -0.13}, "standard_errors": {}, "definitions": {"work_of_separation_J_per_m2": "The energy to part the interface into two relaxed slabs, with the film still strained.", "shortest_distance_across_A": "The shortest distance between an atom of the substrate and one of the film.", "contact_potential_eV": "The film's work function less the substrate's, on the bare faces that join."}, "search": ["the learned potential PET-MAD, with D3's dispersion, relaxed 64 placings of 4 pairs of endings, and has a work of separation of 4.18 J/m² for this one", "Cr₃Si ends, before relaxing and in one cell of its face, in Cr, Cr₂Si at 1.1 Å, Cr at 2.2 Å", "YNi₂ ends, before relaxing and in one cell of its face, in Ni₂, Y at 0.9 Å, Ni₂ at 1.8 Å, Y at 2.7 Å"], "other_endings": ["in the same DFT with Cr₃Si ending in Cr₂Si, Cr at 1.1 Å, Cr₂Si at 2.2 Å, which ranks 0.30 J/m² behind: contact potential −0.81 eV and work of separation 3.68 J/m², with a bare work function of 4.80 eV for Cr₃Si and Ni–Si nearest across (its joined cell's furthest atom, of Y, moved 0.78 Å)", "in the same DFT with Cr₃Si ending in Cr₂Si, Cr at 1.1 Å, Cr₂Si at 2.2 Å and YNi₂ ending in Y, Ni₂ at 0.9 Å, Y at 1.8 Å, Ni₂ at 2.7 Å, which ranks 0.85 J/m² behind: contact potential −2.08 eV and work of separation 3.12 J/m², with a bare work function of 4.80 eV for Cr₃Si, a bare work function of 2.72 eV for YNi₂ and Ni–Cr nearest across (its joined cell's furthest atom, of Y, moved 1.46 Å; less sure, for a rearranged joined cell, a rearranged bare slab and the start of a reaction or of mixing)"], "bonding": "shortest distance across 2.20 Å (Ni–Cr, the film's atom first); contacts within 1.17 times their covalent radii and 0.7 Å of both atoms' shortest: Ni–Cr 36.1 per nm² at 2.20–2.93 Å, Ni–Si 7.0 per nm² at 2.29–2.70 Å, Y–Cr 10.0 per nm² at 2.73–3.16 Å, Y–Si 1.0 per nm² at 2.94 Å", "structure": {"cell_A": [[4.466, 8.932, 0.0], [-8.932, 4.466, 0.0], [0.0, 0.0, 38.4]], "symbols": "Cr Cr Si Cr Cr Cr Si Cr Cr Cr Si Cr Cr Cr Si Cr Cr Cr Si Cr Cr Cr Si Cr Cr Cr Si Cr Cr Cr Si Cr Cr Cr Si Cr Cr Cr Si Cr Cr Cr Si Cr Cr Cr Si Cr Cr Cr Si Cr Cr Cr Si Cr Cr Cr Si Cr Cr Cr Si Cr Cr Cr Si Cr Cr Cr Si Cr Cr Cr Si Cr Cr Cr Si Cr Cr Cr Si Cr Cr Cr Si Cr Cr Cr Si Cr Cr Cr Si Cr Cr Cr Si Cr Cr Cr Si Cr Cr Cr Si Cr Cr Cr Si Cr Cr Cr Si Cr Cr Cr Si Cr Y Ni Ni Y Ni Ni Y Ni Ni Y Ni Ni Y Ni Ni Y Ni Ni Y Ni Ni Y Ni Ni Y Ni Ni Y Ni Ni Y Ni Ni Y Ni Ni Y Ni Ni Y Ni Ni Y Ni Ni Y Ni Ni Y Ni Ni Y Ni Ni Y Ni Ni Y Ni Ni Y Ni Ni Y Ni Ni Y Ni Ni Y Ni Ni Y Ni Ni Y Ni Ni Y Ni Ni Y Ni Ni", "substrate_atoms": 120, "positions_from_the_learned_potential_A": [[-2.23, 5.51, 7.02], [-2.24, 7.88, 7.02], [-4.47, 4.47, 6.78], [-4.46, 6.7, 7.79], [-3.37, 4.47, 9.07], [-1.09, 4.47, 9.07], [-2.23, 6.7, 9.11], [-4.47, 6.7, 10.14], [-2.23, 5.57, 11.29], [-2.23, 7.83, 11.29], [-4.47, 4.47, 11.29], [-4.47, 6.7, 12.39], [-3.35, 4.47, 13.51], [-1.12, 4.47, 13.51], [-2.23, 6.7, 13.51], [-4.46, 6.7, 14.67], [-2.21, 5.61, 15.74], [-2.23, 7.83, 15.75], [-4.47, 4.47, 15.69], [-4.45, 6.71, 16.96], [-3.25, 4.49, 17.76], [-1.08, 4.53, 17.97], [-2.34, 6.76, 18.07], [-4.59, 5.38, 19.73], [-2.23, 9.98, 7.02], [-6.7, 3.42, 7.02], [-4.47, 8.93, 6.78], [-4.46, 11.17, 7.79], [-3.37, 8.93, 9.07], [-1.09, 8.93, 9.07], [-2.23, 11.17, 9.11], [-4.47, 11.17, 10.14], [-2.23, 10.04, 11.29], [-6.7, 3.36, 11.29], [-4.47, 8.93, 11.29], [-4.47, 11.16, 12.39], [-3.35, 8.93, 13.51], [-1.12, 8.93, 13.51], [-2.23, 11.16, 13.51], [-4.47, 11.16, 14.66], [-2.24, 10.07, 15.77], [-2.24, 12.26, 15.75], [-4.48, 8.94, 15.69], [-4.46, 11.16, 17.01], [-3.37, 9.02, 17.81], [-1.15, 8.93, 17.85], [-2.23, 11.18, 18.15], [-5.21, 10.05, 19.52], [-6.7, 5.51, 7.02], [-6.7, 7.88, 7.02], [-0.0, 0.0, 6.78], [0.0, 2.23, 7.79], [-7.84, 4.47, 9.07], [-5.56, 4.47, 9.07], [-6.7, 6.7, 9.11], [0.0, 2.23, 10.14], [-6.7, 5.57, 11.29], [-6.7, 7.83, 11.29], [-0.0, 0.0, 11.29], [-0.0, 2.23, 12.39], [-7.82, 4.47, 13.51], [-5.58, 4.47, 13.51], [-6.7, 6.7, 13.51], [0.0, 2.24, 14.59], [-6.71, 5.57, 15.71], [-6.73, 7.81, 15.71], [4.44, 8.92, 15.68], [0.02, 2.22, 16.86], [-7.81, 4.45, 17.74], [-5.53, 4.42, 17.87], [-6.62, 6.67, 17.92], [0.12, 1.91, 18.98], [2.23, 5.51, 7.02], [2.23, 7.88, 7.02], [-0.0, 4.47, 6.78], [0.0, 6.7, 7.79], [1.09, 4.47, 9.07], [-5.56, 8.93, 9.07], [2.23, 6.7, 9.11], [0.0, 6.7, 10.14], [2.23, 5.57, 11.29], [2.23, 7.83, 11.29], [-0.0, 4.47, 11.29], [-0.0, 6.7, 12.39], [1.12, 4.47, 13.51], [-5.58, 8.93, 13.51], [2.23, 6.7, 13.51], [-0.0, 6.7, 14.61], [2.22, 5.57, 15.74], [2.21, 7.81, 15.75], [0.0, 4.47, 15.73], [-0.04, 6.71, 16.9], [1.1, 4.38, 17.96], [-5.59, 8.87, 17.86], [2.19, 6.65, 17.96], [-0.12, 7.19, 19.02], [2.23, 9.98, 7.02], [-2.24, 3.42, 7.02], [-0.0, 8.93, 6.78], [-4.46, 2.23, 7.79], [1.09, 8.93, 9.07], [3.37, 8.93, 9.07], [-2.23, 2.23, 9.11], [-4.47, 2.23, 10.14], [2.23, 10.04, 11.29], [-2.23, 3.36, 11.29], [-0.0, 8.93, 11.29], [0.0, 11.16, 12.39], [1.12, 8.93, 13.51], [3.35, 8.93, 13.51], [-2.23, 2.23, 13.51], [-4.46, 2.23, 14.68], [-2.23, 1.12, 15.75], [-2.22, 3.36, 15.73], [-0.0, 8.95, 15.71], [-4.47, 2.24, 17.02], [1.12, 8.92, 17.88], [3.37, 8.91, 17.9], [-2.2, 2.24, 17.96], [-3.35, 3.54, 19.71], [-0.92, 2.21, 31.62], [-8.19, 4.43, 30.56], [-7.06, 6.69, 30.57], [2.42, 8.91, 29.71], [0.17, 1.67, 28.92], [-6.49, 5.0, 28.91], [-4.27, 12.27, 27.96], [-0.37, 3.33, 27.1], [-1.48, 1.1, 27.1], [-7.62, 5.57, 26.21], [-3.16, 11.71, 25.32], [3.54, 8.36, 25.32], [-0.93, 2.2, 24.42], [-8.2, 4.45, 23.54], [-7.09, 6.69, 23.54], [2.42, 8.93, 22.55], [0.19, 1.65, 21.64], [-6.45, 4.99, 21.93], [-4.16, 12.37, 20.54], [-0.68, 3.55, 20.17], [-1.82, 1.22, 20.0], [1.31, 6.68, 31.62], [-5.96, 8.9, 30.56], [-4.82, 11.16, 30.57], [0.19, 4.45, 29.71], [2.4, 6.14, 28.92], [-4.25, 9.46, 28.91], [-6.51, 7.8, 27.96], [1.86, 7.8, 27.1], [0.75, 5.57, 27.1], [-5.39, 10.03, 26.21], [-5.39, 7.24, 25.32], [1.31, 3.89, 25.32], [1.33, 6.71, 24.42], [-5.94, 8.91, 23.55], [-4.81, 11.15, 23.53], [0.2, 4.46, 22.66], [2.52, 6.13, 21.79], [-4.3, 9.46, 21.75], [-6.54, 7.78, 20.72], [2.04, 7.73, 19.98], [0.95, 5.49, 20.08], [-5.39, 4.44, 31.62], [-3.72, 2.2, 30.56], [-2.59, 4.46, 30.57], [-2.04, 11.14, 29.71], [-4.3, 3.9, 28.92], [-2.02, 2.77, 28.91], [0.19, 10.03, 27.96], [-4.83, 5.56, 27.1], [-5.95, 3.34, 27.1], [-3.16, 3.34, 26.21], [1.31, 9.48, 25.32], [-0.92, 10.59, 25.32], [-5.38, 4.44, 24.48], [-3.73, 2.21, 23.58], [-2.6, 4.47, 23.58], [-2.04, 11.15, 22.63], [-4.25, 3.92, 21.87], [-2.15, 2.8, 21.85], [-0.01, 9.86, 20.52], [-6.93, 5.36, 19.75], [-5.83, 3.27, 20.07], [-3.16, 8.91, 31.62], [-1.49, 6.66, 30.56], [-0.36, 8.93, 30.57], [-4.28, 6.68, 29.71], [-2.06, 8.37, 28.92], [0.21, 7.23, 28.91], [-2.04, 5.57, 27.96], [-2.6, 10.03, 27.1], [-3.71, 7.8, 27.1], [-0.92, 7.8, 26.21], [-0.92, 5.01, 25.32], [-3.16, 6.13, 25.32], [-3.15, 8.92, 24.43], [-1.46, 6.7, 23.56], [-0.36, 8.93, 23.52], [-4.29, 6.68, 22.65], [-2.1, 8.38, 21.81], [0.24, 7.27, 21.73], [-1.94, 5.82, 20.81], [-2.7, 9.89, 19.98], [-3.86, 7.74, 19.8]], "relaxed_positions_A": [[-2.23, 5.51, 7.02], [-2.24, 7.88, 7.02], [-4.47, 4.47, 6.78], [-4.46, 6.7, 7.79], [-3.37, 4.47, 9.07], [-1.09, 4.47, 9.07], [-2.23, 6.7, 9.11], [-4.47, 6.7, 10.14], [-2.23, 5.57, 11.29], [-2.23, 7.83, 11.29], [-4.47, 4.47, 11.29], [-4.47, 6.7, 12.39], [-3.35, 4.47, 13.51], [-1.12, 4.47, 13.51], [-2.23, 6.7, 13.51], [-4.46, 6.7, 14.67], [-2.21, 5.61, 15.74], [-2.22, 7.83, 15.74], [-4.47, 4.47, 15.7], [-4.45, 6.71, 16.95], [-3.26, 4.49, 17.79], [-1.1, 4.53, 18.0], [-2.34, 6.74, 18.08], [-4.55, 5.36, 19.8], [-2.23, 9.98, 7.02], [-6.7, 3.42, 7.02], [-4.47, 8.93, 6.78], [-4.46, 11.17, 7.79], [-3.37, 8.93, 9.07], [-1.09, 8.93, 9.07], [-2.23, 11.17, 9.11], [-4.47, 11.17, 10.14], [-2.23, 10.04, 11.29], [-6.7, 3.36, 11.29], [-4.47, 8.93, 11.29], [-4.47, 11.16, 12.39], [-3.35, 8.93, 13.51], [-1.12, 8.93, 13.51], [-2.23, 11.16, 13.51], [-4.47, 11.15, 14.68], [-2.24, 10.07, 15.77], [-2.23, 12.26, 15.74], [-4.48, 8.93, 15.71], [-4.45, 11.15, 17.01], [-3.38, 9.0, 17.86], [-1.16, 8.92, 17.88], [-2.22, 11.18, 18.16], [-5.21, 10.07, 19.6], [-6.7, 5.51, 7.02], [-6.7, 7.88, 7.02], [-0.0, 0.0, 6.78], [0.0, 2.23, 7.79], [-7.84, 4.47, 9.07], [-5.56, 4.47, 9.07], [-6.7, 6.7, 9.11], [0.0, 2.23, 10.14], [-6.7, 5.57, 11.29], [-6.7, 7.83, 11.29], [-0.0, 0.0, 11.29], [0.0, 2.23, 12.39], [-7.82, 4.47, 13.51], [-5.58, 4.47, 13.51], [-6.7, 6.7, 13.51], [0.0, 2.23, 14.6], [-6.72, 5.56, 15.71], [-6.73, 7.8, 15.71], [4.44, 8.9, 15.7], [0.02, 2.21, 16.87], [-7.8, 4.46, 17.77], [-5.53, 4.42, 17.88], [-6.62, 6.67, 17.94], [0.13, 1.91, 18.99], [2.23, 5.51, 7.02], [2.23, 7.88, 7.02], [-0.0, 4.47, 6.78], [0.0, 6.7, 7.79], [1.09, 4.47, 9.07], [-5.56, 8.93, 9.07], [2.23, 6.7, 9.11], [0.0, 6.7, 10.14], [2.23, 5.57, 11.29], [2.23, 7.83, 11.29], [-0.0, 4.47, 11.29], [0.0, 6.7, 12.39], [1.12, 4.47, 13.51], [-5.58, 8.93, 13.51], [2.23, 6.7, 13.51], [-0.0, 6.69, 14.62], [2.21, 5.57, 15.74], [2.21, 7.8, 15.76], [-0.0, 4.46, 15.76], [-0.04, 6.7, 16.91], [1.1, 4.37, 17.97], [-5.61, 8.89, 17.9], [2.19, 6.66, 18.0], [-0.13, 7.21, 19.04], [2.23, 9.98, 7.02], [-2.24, 3.42, 7.02], [-0.0, 8.93, 6.78], [-4.46, 2.23, 7.79], [1.09, 8.93, 9.07], [3.37, 8.93, 9.07], [-2.23, 2.23, 9.11], [-4.47, 2.23, 10.14], [2.23, 10.04, 11.29], [-2.23, 3.36, 11.29], [-0.0, 8.93, 11.29], [0.0, 11.16, 12.39], [1.12, 8.93, 13.51], [3.35, 8.93, 13.51], [-2.23, 2.23, 13.51], [-4.46, 2.24, 14.68], [-2.22, 1.12, 15.75], [-2.21, 3.36, 15.73], [-0.0, 8.95, 15.72], [-4.47, 2.24, 17.0], [1.13, 8.93, 17.89], [3.35, 8.91, 17.93], [-2.21, 2.24, 17.99], [-3.29, 3.59, 19.81], [-0.91, 2.22, 31.68], [-8.18, 4.44, 30.62], [-7.04, 6.7, 30.63], [2.44, 8.92, 29.77], [0.18, 1.68, 28.98], [-6.48, 5.01, 28.98], [-4.26, 12.28, 28.02], [-0.36, 3.34, 27.16], [-1.47, 1.11, 27.16], [-7.61, 5.58, 26.27], [-3.14, 11.72, 25.38], [3.56, 8.37, 25.38], [-0.91, 2.2, 24.48], [-8.19, 4.45, 23.58], [-7.08, 6.7, 23.59], [2.42, 8.96, 22.59], [0.21, 1.67, 21.69], [-6.43, 5.02, 21.98], [-4.16, 12.39, 20.57], [-0.63, 3.57, 20.21], [-1.79, 1.24, 20.05], [1.32, 6.69, 31.68], [-5.94, 8.91, 30.62], [-4.81, 11.17, 30.63], [0.2, 4.46, 29.77], [2.42, 6.15, 28.98], [-4.24, 9.47, 28.98], [-6.49, 7.81, 28.02], [1.88, 7.81, 27.16], [0.76, 5.58, 27.16], [-5.38, 10.04, 26.27], [-5.38, 7.25, 25.38], [1.32, 3.9, 25.38], [1.35, 6.73, 24.47], [-5.93, 8.92, 23.6], [-4.8, 11.16, 23.58], [0.22, 4.47, 22.7], [2.52, 6.14, 21.83], [-4.29, 9.47, 21.81], [-6.51, 7.79, 20.72], [2.02, 7.74, 20.02], [0.95, 5.5, 20.1], [-5.38, 4.45, 31.68], [-3.71, 2.21, 30.62], [-2.58, 4.47, 30.63], [-2.03, 11.15, 29.77], [-4.28, 3.91, 28.98], [-2.01, 2.78, 28.98], [0.2, 10.05, 28.02], [-4.82, 5.57, 27.16], [-5.94, 3.35, 27.16], [-3.14, 3.35, 26.27], [1.32, 9.49, 25.38], [-0.91, 10.6, 25.38], [-5.38, 4.45, 24.55], [-3.71, 2.22, 23.64], [-2.58, 4.49, 23.64], [-2.03, 11.17, 22.66], [-4.25, 3.92, 21.95], [-2.13, 2.83, 21.9], [0.01, 9.88, 20.54], [-6.92, 5.36, 19.8], [-5.84, 3.27, 20.1], [-3.14, 8.92, 31.68], [-1.48, 6.68, 30.62], [-0.35, 8.94, 30.63], [-4.26, 6.69, 29.77], [-2.05, 8.38, 28.98], [0.22, 7.24, 28.98], [-2.03, 5.58, 28.02], [-2.59, 10.04, 27.16], [-3.7, 7.81, 27.16], [-0.91, 7.81, 26.27], [-0.91, 5.02, 25.38], [-3.14, 6.14, 25.38], [-3.13, 8.94, 24.49], [-1.45, 6.71, 23.61], [-0.35, 8.94, 23.57], [-4.29, 6.69, 22.71], [-2.07, 8.4, 21.86], [0.25, 7.29, 21.79], [-1.92, 5.83, 20.85], [-2.7, 9.9, 20.01], [-3.8, 7.77, 19.92]], "largest_force_eV_per_A": 0.04}, "notes_on_the_results": {"warnings": ["The joined cell has rearranged, moving an atom of Cr in Cr₃Si by 1.9 Å and an atom of Ni in YNi₂ by 2.1 Å, and another search could end elsewhere."]}, "run_times": ["structure search with the learned potential PET-MAD and D3 (204 atoms): 902 s on 16 vCPUs (AMD EPYC).", "r²SCAN+rVV10 relaxation of a slab in our DFT code, 7 runs (84 to 204 atoms): 100 to 730 s each on 16 vCPUs (Intel Xeon).", "r²SCAN+rVV10 single point of a slab in our DFT code, 3 runs (204 atoms): 657 to 888 s each on 60 vCPUs (Intel Xeon).", "r²SCAN+rVV10 single point of a slab in our DFT code, 4 runs (84 to 120 atoms): 79 to 393 s each on 16 vCPUs (Intel Xeon)."]}